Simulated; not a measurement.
{"formula": "V2Ni9Sn", "space_group": "P4/mmm", "property": "Bader charges", "method": {"name": "r²SCAN, with Bader's analysis of the density", "program": "our DFT code", "known_error": "In our tests on over 100 crystals, our DFT code's and VASP's mean charges of an element differed by 0.01 e in the median, and by about 0.3 e at most, in perchlorates, where our DFT code's match a calculation with all the electrons."}, "notes": ["Sites are numbered by element in the order of the structure's list, and are given only where an element's atoms differ by 0.05 e or more.", "A Bader charge is not an oxidation state: in a salt it's usually smaller, and in an alloy it also counts how the atoms share the space.", "Our own script averages the atoms' charges, and gives any maximum of the density on a bond between two like atoms of a non-metal or metalloid to those atoms.", "Electrons between the atoms, as in an electride, count as an atom's unless the density has a maximum there.", "The values leave out spin–orbit coupling.", "The remaining notes are on the crystal's structure and ground state.", "r²SCAN can give a metal moments that are too large, or that the real one lacks, and can choose the wrong order."], "caution": "The crystal's structure or ground state is in some doubt; see the notes after the results.", "values": {"mean_charges_e": {"V": 1.15, "Ni": -0.31, "Sn": 0.51}, "charges_of_unlike_sites_e": {"Ni1": -0.24, "Ni2": -0.38, "Ni3": -0.34, "Ni4": -0.28}, "mean_basin_volumes_Å3": {"V": 9.2, "Ni": 11.6, "Sn": 14.8}}, "structure": {"cell": {"a": 3.58, "c": 10.734}, "sites": [["V", "2g", 0, 0, 0.3362], ["Ni", "1c", 0.5, 0.5, 0], ["Ni", "2e", 0, 0.5, 0.5], ["Ni", "2h", 0.5, 0.5, 0.3404], ["Ni", "4i", 0, 0.5, 0.1819], ["Sn", "1a", 0, 0, 0]], "relaxed_in": "r²SCAN", "starting_structure": "a calculated one from the Alexandria database"}, "ground_state": {"method": "r²SCAN", "program": "our DFT code", "energy_above_hull_meV_per_atom": 34, "magnetic_order": "ferromagnetic", "kind_of_order_is_decided_in_this_method": false}, "notes_on_the_results": {"notes": ["The remaining notes are on the crystal's structure and ground state.", "The magnetic order is undecided, since the lowest states are too close to rank with confidence."]}, "run_times": {"this_property": ["Our DFT code, r²SCAN single point with Bader charges (12 atoms, 800 k-points, spin-polarised): 1.7 min on 16 vCPUs (Intel Xeon)."]}}